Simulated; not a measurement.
{"material": "amorphous SiO₂/largely crystalline HfO₂ with an oxide layer of 50% Ce and 50% Gd, at 10.9×10¹⁴ cations/cm²", "family": "thinner and thicker dipole layers between amorphous silica and largely crystalline hafnia", "design": {"dopant": "Ce", "codopant": "Gd", "share": 50, "cations": 12}, "added_cations_1e14_per_cm2": {"Ce": 5.44, "Gd": 5.44}, "method": "Learned potentials made this structure. NEP89 quenched the two films, and PET-MAD relaxed them, and then, with every mass set to 25 u, melted the middle of the stack at 5000 K, held it at 3200 K for 4.5 ps, cooled it to 1400 K in 9 ps and then to 100 K, and relaxed it. r²SCAN in VASP at 420 eV (PAW, Γ point, dipole correction) then relaxed it for up to 12 steps, towards 0.12 eV/Å. Atoms tagged 0 stayed where the potentials put them, and those tagged 2 moved as one body. A threshold shift is the vacuum step of a blank, which is the same stack with a layer of HfO₂, less this stack's. The learned potential is poor for open 4f shells, so it melted Y in place of Gd, and only the DFT relaxation tells the two apart. There Gd is trivalent, with its 4f electrons held in the core, so their levels are left out of the gap. Our DFT code has no PAW file of Eu, Gd or Yb with 4f in the core, so VASP calculated these cells. The undoped ones are our DFT code's. The blank's layer has as many cations as this one. What HSE06 adds to the blank is taken from a blank with eight. No cell was tested for whether bonds still join the silica to the hafnia.", "check_against_measurements": "At this dose the method failed its check. With La, Al and Y, mean shifts from the blank were 0.37 V off, where predicting no shift gives 0.29, though the three came out in the measured order. From the stack with no layer, which wasn't the check's zero, they were 0.20 V off. The measured values were interpolated or scaled from other doses, and the other elements and quantities are unchecked at this one. No measured shift was compared for Ce. Measured with Gd alone, in other stacks: about −0.35 V from a cap of unknown dose, though +0.11 V without the gate's silicon overlayer (Caraveo-Frescas et al., Applied Physics Letters, 2012).", "limits": "There is no silicon channel, gate metal or fixed charge, and the layer was put at the interface by hand. The potentials have no explicit long-range electrostatics. PET-MAD's energies favour large dipoles more than r²SCAN's do, so it probably exaggerates differences between layers. The slab's free faces can set its gap. The melt's height is fixed by an assumed volume for each oxide, which the added thickness mostly repeats.", "note": "This is one small glass. Its step scatters from glass to glass by 0.6 to 1.2 V, depending on the layer, so only the mean of many is a prediction. A state's shares are of its weight inside VASP's PAW spheres, and another division would give other shares.", "zero_of_the_shifts": "The blank only adds HfO₂ to HfO₂, which should shift nothing, yet its vacuum step lies 0.41 ± 0.05 V from that of the stack with no layer, for an unknown cause. So the zero of these shifts is unsure by about that much, and those from the blank were mostly more negative than the measured ones.", "threshold_shift_of_all_cells_V": {"mean": -0.702, "standard_error": 0.07, "cells": 125, "mean_from_the_stack_with_no_layer": -0.285}, "r2SCAN": {"vacuum_step_hafnia_less_silica_eV": -0.837, "slab_gap_eV": 1.367, "highest_filled_state_shares": {"O": 0.94, "Si": 0.0, "Hf": 0.06, "Gd": 0.0, "Ce": 0.0}, "lowest_empty_state_shares": {"O": 0.0, "Si": 0.0, "Hf": 0.0, "Gd": 0.0, "Ce": 1.0}, "threshold_shift_V": -0.88, "largest_force_left_eV_per_angstrom": 0.52, "dopants": {"Ce": {"effective_coordination_number": 4.58, "oxygen_bond_angstrom": 2.207, "share_of_its_oxygens_on_Si": 0.54, "share_of_its_oxygens_on_Hf": 0.29}, "Gd": {"effective_coordination_number": 5.64, "oxygen_bond_angstrom": 2.302, "share_of_its_oxygens_on_Si": 0.59, "share_of_its_oxygens_on_Hf": 0.31}}, "Si_O_Si_bridges": 36, "oxygens_on_one_Si": 24, "O_O_bonds": 0}, "structure_from_the_learned_potentials": {"cell_angstrom": [10.5, 10.5, 31.0], "elements": "O O Si O O O O O O Si Si Si Si O O Si O Si O O O Si Si O O Si O O Si O O O O Si O Si Si O O Si O O O O O O O O Si O O O Si O O O O Si Si Si Si O Si Si O O O O O Si O O Hf O O Hf O Hf Hf O O O Hf Hf O O Hf O Hf O Hf O O O Hf O Hf O O O O O Hf O O O O O O O O O O O O O O O O Hf O O Hf Hf O O O Hf O O Hf Hf O O O Hf O O Hf Hf O Hf Hf Hf Gd O O O Gd Gd O O O O Ce O Ce O O O O O Ce O Ce O O Gd Gd O O O Ce Gd O O Ce", "tags": "110010010100100011101110111010101001111001101001011001010110000100111010212121212121211122222212111112212222111211112111111211222211222212212122111111111111111111111111111111111", "positions_angstrom": [[0.789, 5.648, 15.14], [4.453, 8.475, 10.018], [0.344, 5.976, 6.293], [9.718, 9.804, 5.482], [3.002, 2.016, 8.472], [4.152, 6.838, 7.98], [7.251, 0.693, 5.366], [8.237, 6.207, 11.905], [0.529, 8.757, 7.601], [8.488, 10.131, 10.72], [0.458, 9.596, 8.973], [3.5, 6.407, 6.553], [4.642, 4.671, 11.251], [6.832, 5.11, 6.843], [0.654, 3.058, 8.025], [5.507, 4.121, 6.712], [7.064, 10.34, 9.855], [1.397, 8.87, 11.712], [9.736, 7.843, 15.34], [6.113, 8.684, 7.986], [1.371, 2.36, 10.48], [4.22, 2.772, 9.238], [2.17, 0.494, 13.612], [4.323, 5.068, 6.096], [0.295, 8.058, 12.618], [8.96, 7.296, 16.712], [4.406, 3.914, 12.687], [5.189, 3.599, 8.22], [1.433, 2.006, 8.952], [5.562, 2.706, 5.84], [6.257, 4.493, 10.936], [8.28, 10.356, 7.57], [8.015, 9.657, 12.203], [6.818, 10.139, 8.253], [4.544, 0.043, 5.45], [4.815, 6.301, 17.931], [6.904, 9.401, 16.266], [5.358, 8.207, 12.606], [1.467, 8.955, 10.08], [5.759, 1.071, 6.003], [3.595, 9.379, 7.6], [4.318, 6.217, 11.388], [7.933, 5.591, 9.254], [9.48, 6.137, 7.223], [7.945, 8.504, 17.131], [8.721, 3.647, 7.574], [3.735, 7.748, 5.591], [2.816, 8.212, 12.12], [0.486, 8.895, 5.966], [6.252, 1.992, 13.092], [1.33, 10.433, 12.238], [1.92, 6.02, 6.771], [4.563, 8.34, 8.404], [5.11, 1.846, 10.167], [1.916, 9.595, 5.522], [3.672, 4.025, 10.162], [0.292, 7.362, 5.397], [4.263, 7.825, 11.498], [5.594, 3.325, 13.787], [8.717, 0.44, 6.098], [3.476, 9.358, 5.972], [0.119, 4.393, 5.815], [10.071, 3.192, 6.809], [7.835, 5.106, 10.809], [9.642, 1.796, 6.096], [0.574, 0.648, 8.597], [4.899, 6.023, 20.617], [9.88, 6.878, 18.004], [9.566, 1.341, 13.633], [8.234, 5.179, 7.71], [9.536, 9.304, 9.807], [5.866, 0.78, 7.599], [6.634, 5.967, 24.107], [1.376, 8.102, 19.904], [4.886, 7.08, 23.816], [8.039, 4.605, 17.977], [6.633, 4.594, 25.579], [4.848, 4.226, 21.494], [1.387, 3.303, 25.207], [8.379, 8.093, 20.018], [3.136, 4.594, 25.578], [6.649, 0.46, 21.935], [8.386, 8.553, 25.203], [3.049, 1.766, 20.16], [1.388, 9.808, 23.62], [8.543, 0.414, 19.922], [8.429, 4.234, 21.51], [3.735, 0.175, 13.595], [3.134, 5.967, 24.105], [3.135, 9.844, 25.579], [10.136, 0.72, 24.103], [10.135, 4.596, 25.58], [3.136, 2.153, 25.634], [6.636, 7.403, 25.632], [1.434, 9.526, 21.441], [1.387, 4.558, 23.623], [10.125, 7.048, 20.196], [10.117, 5.716, 21.887], [6.661, 3.204, 17.831], [6.36, 6.039, 18.474], [8.976, 1.16, 10.871], [8.384, 4.558, 23.624], [8.386, 3.303, 25.207], [6.413, 8.485, 21.422], [10.136, 2.155, 25.631], [3.135, 7.403, 25.63], [4.886, 1.832, 23.817], [10.136, 7.406, 25.631], [6.05, 8.475, 15.219], [1.239, 5.593, 19.852], [8.624, 2.999, 19.776], [8.384, 9.808, 23.619], [5.951, 10.253, 17.26], [10.149, 0.462, 21.966], [3.34, 1.526, 18.031], [3.109, 0.498, 21.94], [8.385, 7.082, 23.816], [2.847, 5.741, 21.923], [6.943, 5.734, 22.01], [8.352, 9.616, 21.434], [3.33, 8.457, 21.372], [6.627, 3.242, 21.494], [10.163, 1.69, 20.341], [6.635, 0.717, 24.107], [10.142, 3.109, 21.835], [3.087, 3.188, 21.724], [10.135, 9.846, 25.573], [1.387, 8.553, 25.203], [4.885, 9.805, 23.622], [1.387, 1.835, 23.816], [6.785, 6.82, 20.345], [1.33, 4.296, 21.494], [4.886, 4.556, 23.621], [6.636, 2.153, 25.633], [6.636, 9.844, 25.578], [4.886, 8.551, 25.205], [10.157, 8.483, 21.688], [8.385, 1.834, 23.815], [3.135, 0.717, 24.107], [2.998, 6.789, 20.145], [1.385, 7.083, 23.814], [4.892, 9.769, 21.569], [10.135, 5.968, 24.107], [4.886, 3.302, 25.205], [5.496, 6.498, 14.428], [1.364, 0.385, 19.951], [0.399, 4.554, 12.848], [8.429, 5.519, 19.87], [4.425, 3.361, 17.286], [6.69, 1.807, 19.748], [1.951, 7.101, 17.063], [9.866, 3.999, 17.519], [4.366, 7.733, 18.629], [1.79, 2.09, 13.592], [9.57, 9.975, 14.01], [8.178, 5.915, 16.303], [2.401, 4.155, 14.249], [4.679, 3.024, 19.783], [8.636, 3.735, 11.099], [4.644, 3.058, 15.068], [1.302, 10.107, 14.719], [3.475, 9.08, 16.019], [3.85, 9.926, 17.777], [4.732, 0.285, 19.857], [1.974, 7.762, 15.17], [7.62, 10.368, 15.158], [4.923, 5.849, 16.408], [10.447, 2.515, 11.968], [7.002, 2.192, 11.014], [2.406, 3.811, 16.346], [3.301, 6.18, 14.224], [6.556, 4.606, 13.965], [9.693, 6.03, 13.561], [5.827, 10.136, 13.566], [1.328, 2.919, 19.875], [3.608, 5.317, 18.515], [1.101, 5.119, 17.484]]}, "structure_after_r2SCAN": {"cell_angstrom": [10.5, 10.5, 31.0], "elements": "O O Si O O O O O O Si Si Si Si O O Si O Si O O O Si Si O O Si O O Si O O O O Si O Si Si O O Si O O O O O O O O Si O O O Si O O O O Si Si Si Si O Si Si O O O O O Si O O Hf O O Hf O Hf Hf O O O Hf Hf O O Hf O Hf O Hf O O O Hf O Hf O O O O O Hf O O O O O O O O O O O O O O O O Hf O O Hf Hf O O O Hf O O Hf Hf O O O Hf O O Hf Hf O Hf Hf Hf Gd O O O Gd Gd O O O O Ce O Ce O O O O O Ce O Ce O O Gd Gd O O O Ce Gd O O Ce", "tags": "110010010100100011101110111010101001111001101001011001010110000100111010212121212121211122222212111112212222111211112111111211222211222212212122111111111111111111111111111111111", "positions_angstrom": [[0.945, 5.981, 14.95], [4.455, 8.559, 10.0], [0.344, 5.976, 6.293], [9.718, 9.804, 5.482], [3.009, 2.031, 8.408], [4.152, 6.838, 7.98], [7.251, 0.693, 5.366], [8.231, 6.342, 11.91], [0.529, 8.757, 7.601], [8.523, 10.205, 10.717], [0.458, 9.596, 8.973], [3.5, 6.407, 6.553], [4.659, 4.786, 11.162], [6.832, 5.11, 6.843], [0.654, 3.058, 8.025], [5.507, 4.121, 6.712], [7.095, 10.38, 9.849], [1.449, 9.009, 11.673], [9.853, 8.143, 15.195], [6.113, 8.684, 7.986], [1.454, 2.363, 10.446], [4.194, 2.787, 9.228], [2.267, 0.729, 13.44], [4.323, 5.068, 6.096], [0.352, 8.2, 12.581], [9.086, 7.604, 16.566], [4.498, 4.047, 12.616], [5.189, 3.599, 8.22], [1.454, 1.996, 8.922], [5.562, 2.706, 5.84], [6.27, 4.637, 10.852], [8.28, 10.356, 7.57], [8.074, 9.797, 12.228], [6.818, 10.139, 8.253], [4.544, 0.043, 5.45], [4.907, 6.596, 17.749], [7.062, 9.673, 16.17], [5.421, 8.314, 12.535], [1.509, 8.981, 10.049], [5.759, 1.071, 6.003], [3.595, 9.379, 7.6], [4.278, 6.321, 11.298], [7.958, 5.686, 9.226], [9.48, 6.137, 7.223], [8.141, 8.841, 17.052], [8.721, 3.647, 7.574], [3.735, 7.748, 5.591], [2.866, 8.376, 12.138], [0.486, 8.895, 5.966], [6.364, 2.133, 12.983], [1.351, 10.583, 12.146], [1.92, 6.02, 6.771], [4.563, 8.34, 8.404], [5.052, 1.851, 10.175], [1.916, 9.595, 5.522], [3.676, 4.085, 10.117], [0.292, 7.362, 5.397], [4.286, 7.922, 11.477], [5.7, 3.451, 13.696], [8.717, 0.44, 6.098], [3.476, 9.358, 5.972], [0.119, 4.393, 5.815], [10.071, 3.192, 6.809], [7.848, 5.248, 10.791], [9.642, 1.796, 6.096], [0.574, 0.648, 8.597], [5.001, 6.313, 20.411], [10.018, 7.169, 17.834], [9.722, 1.616, 13.664], [8.234, 5.179, 7.71], [9.557, 9.333, 9.831], [5.866, 0.78, 7.599], [6.73, 6.269, 23.865], [1.472, 8.399, 19.731], [4.981, 7.382, 23.574], [8.161, 4.874, 17.81], [6.729, 4.896, 25.337], [4.927, 4.522, 21.267], [1.482, 3.605, 24.965], [8.486, 8.381, 19.847], [3.232, 4.896, 25.336], [6.74, 0.765, 21.696], [8.481, 8.856, 24.961], [3.125, 2.058, 19.96], [1.484, 10.111, 23.378], [8.671, 0.708, 19.72], [8.522, 4.551, 21.291], [3.818, 0.384, 13.334], [3.23, 6.269, 23.863], [3.23, 10.146, 25.337], [10.231, 1.022, 23.861], [10.231, 4.899, 25.338], [3.231, 2.455, 25.392], [6.731, 7.705, 25.39], [1.527, 9.837, 21.231], [1.482, 4.86, 23.381], [10.227, 7.358, 20.023], [10.212, 6.021, 21.67], [6.793, 3.495, 17.622], [6.455, 6.314, 18.266], [9.034, 1.231, 10.835], [8.479, 4.86, 23.382], [8.481, 3.605, 24.965], [6.489, 8.808, 21.146], [10.231, 2.457, 25.389], [3.23, 7.705, 25.388], [4.981, 2.134, 23.575], [10.231, 7.708, 25.389], [6.348, 8.644, 15.111], [1.338, 5.905, 19.652], [8.745, 3.327, 19.531], [8.479, 10.11, 23.377], [6.071, 10.525, 17.121], [10.248, 0.775, 21.745], [3.375, 1.788, 17.83], [3.209, 0.808, 21.719], [8.48, 7.385, 23.574], [2.952, 6.035, 21.697], [7.059, 6.063, 21.782], [8.452, 9.915, 21.216], [3.44, 8.781, 21.131], [6.721, 3.581, 21.236], [10.261, 2.002, 20.13], [6.73, 1.02, 23.864], [10.233, 3.423, 21.602], [3.171, 3.49, 21.494], [10.23, 10.148, 25.331], [1.482, 8.855, 24.961], [4.98, 10.107, 23.38], [1.482, 2.137, 23.574], [6.877, 7.124, 20.124], [1.422, 4.595, 21.277], [4.982, 4.858, 23.379], [6.732, 2.455, 25.391], [6.732, 10.146, 25.336], [4.981, 8.853, 24.963], [10.255, 8.806, 21.481], [8.481, 2.136, 23.573], [3.23, 1.02, 23.865], [3.099, 7.104, 19.962], [1.48, 7.385, 23.572], [4.987, 10.079, 21.338], [10.23, 6.271, 23.865], [4.982, 3.604, 24.963], [5.707, 6.674, 14.272], [1.454, 0.694, 19.754], [0.501, 4.797, 12.735], [8.526, 5.83, 19.656], [4.522, 3.641, 17.154], [6.796, 2.089, 19.523], [2.095, 7.474, 16.871], [9.972, 4.355, 17.245], [4.495, 8.04, 18.442], [1.919, 2.323, 13.422], [9.679, 10.239, 14.0], [8.273, 6.253, 16.11], [2.505, 4.397, 14.081], [4.746, 3.318, 19.557], [8.658, 3.874, 11.03], [4.736, 3.191, 14.962], [1.461, 10.368, 14.615], [3.78, 9.336, 15.733], [3.953, 10.223, 17.559], [4.781, 0.582, 19.624], [2.252, 8.056, 14.94], [7.743, 10.676, 15.074], [4.98, 6.11, 16.234], [10.475, 2.727, 11.889], [7.026, 2.286, 10.866], [2.486, 4.112, 16.171], [3.464, 6.388, 14.026], [6.688, 4.707, 13.884], [9.831, 6.297, 13.504], [5.914, 10.296, 13.481], [1.419, 3.228, 19.659], [3.675, 5.644, 18.339], [1.227, 5.476, 17.312]]}, "run_times": ["melt and quench of 2 cells with the learned potential PET-MAD, 64 runs (177 atoms): 2,506 to 5,642 s each on 4 vCPUs (AMD EPYC, Intel Xeon).", "r²SCAN relaxation in VASP, 128 runs (177 atoms): 2,319 to 20,330 s each on 16 vCPUs (AMD EPYC, Intel Xeon).", "HSE06 single point in VASP, 4 runs (177 atoms): 1,984 to 5,320 s each on 16 vCPUs (AMD EPYC)."]}